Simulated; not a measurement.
{"material": "amorphous Ta₂O₅ on monolayer WS₂", "family": "amorphous insulators on monolayer channels", "design": {"channel": "WS2", "host": "Ta", "guest": null, "share": 0.4, "nitrogen": 0}, "what": "one periodic stack of amorphous Ta₂O₅ and monolayer WS₂, with two interfaces", "formula": "Ta30W12H8O79S24", "method": "A stack is periodic, with one perfect trigonal prismatic sheet of 12 formula units between the two faces of a film of the insulator. The film was melted and quenched alone by the learned potential PET-MAD, with every mass set to 25 u, and four hydrogens on each face, which extra anions balance (two H₂O in an oxide). Restraints kept it within 21 Å, the anions apart, and each hydrogen on an anion near its face. That potential, with D3's dispersion, laid the sheet on the film and set the stack's height. Then r²SCAN+rVV10 relaxed its atoms for up to about eight steps at Γ, and r²SCAN at one other k-point lined up the sheet and the film's middle by the potentials at their atoms. The insulator's edges are medians over 6 cells of the glass alone, which PET-MAD quenched and r²SCAN relaxed. They are from PBE0 with 1/ε∞ of exact exchange, in one snapshot of PET-MAD's zero-point and 300 K vibrations. The sheet is cut from the 2H crystal, as r²SCAN+rVV10 relaxes that. Its edges are the free sheet's in HSE06, each moved as spin–orbit coupling moves r²SCAN's. The code is our DFT code, but for the crystal, the spin–orbit shifts and the glass's ε∞, which are VASP's.", "check_against_measurements": {"summary": "This method failed its check, against 20 barriers for holes by photoemission on MoS₂ and WS₂ of one or more layers. A change of insulator was 1.31 eV off (root mean square), where 0.5 was allowed and predicting no change gives 1.28. The values were 1.0 eV off, and the worst, one each of TiO₂ and ZnO, 2.5 eV. Three changes of channel on silica were 0.95 eV off, against 0.57. Six conduction edges by internal photoemission were from 0.4 eV too low to 1.4 eV too high. These figures are from before hydrogen was tethered to the anions in the melt. The channel's gap, which the barrier for electrons subtracts, is unchecked, as are the density, the permittivity and the bonds.", "properties": {}}, "caveats": ["The barriers rest on the dipoles of the film's faces, which the potential and the assumed amount of hydrogen set, and the standard errors leave that out. The potential feels no long-range field, and nothing keeps a film unpolarised. So a stack's barriers are for the film's middle, between faces whose own can differ by 2 eV. An insulator that is grown on a sheet may meet it quite differently, and its screening of the sheet's gap isn't included.", "A stack has a gap if r²SCAN gives it over 0.3 eV at its one k-point. The others are averaged in, and the mean is unsound if they are the majority.", "By our own rule, a cell is partly crystallised if its cations' strongest Bragg peak is over half a perfect crystal's. Glassy ones have 0.15 to 0.4 of it, and some lie between.", "The hybrid's gaps of these glasses can miss those of real films by about 2 eV either way. Silica's is 9.9 eV against a measured 8.9 (Afanas'ev and Stesmans, 2000).", "The quick quench leaves defects in some films, such as molecules of water, or silicon with under four anions."], "this_stack": {"electron_barrier_ev": 0.659, "hole_barrier_ev": 2.931, "r2scan_gap_at_one_k_point_ev": 2.09}, "mean_of_all_stacks": {"electron_barrier_ev": 0.721, "hole_barrier_ev": 2.868, "percent_with_a_gap": 100.0}, "partly_crystallised": false, "strongest_bragg_peak_of_the_cations": 0.343, "closest_pair_across_without_hydrogen": {"atoms": "S–O", "angstrom": 3.01}, "hydrogens_on_no_anion": 0, "oxygens_with_two_or_more_hydrogens": 0, "quench_ps": 13.8, "structure_from_learned_potential": {"lattice_angstrom": [[10.97, 0.0, 0.0], [-5.485, 9.5, 0.0], [0.0, 0.0, 26.509]], "sites_fractional": [["W", 0.172, 0.6578, 0.0513], ["S", 0.8391, 0.3245, 0.9921], ["S", 0.8381, 0.3239, 0.1091], ["W", 0.3394, 0.9924, 0.0514], ["S", 0.006, 0.6581, 0.9921], ["S", 0.0055, 0.6575, 0.1099], ["W", 0.1728, 0.158, 0.0515], ["S", 0.8388, 0.8235, 0.9932], ["S", 0.8394, 0.8242, 0.1106], ["W", 0.3392, 0.4913, 0.0513], ["S", 0.0055, 0.1571, 0.9928], ["S", 0.0059, 0.1588, 0.1104], ["W", 0.5058, 0.8247, 0.0521], ["S", 0.1726, 0.4918, 0.9922], ["S", 0.1724, 0.4917, 0.1098], ["W", 0.5058, 0.3244, 0.0515], ["S", 0.1722, 0.9911, 0.9925], ["S", 0.172, 0.9911, 0.1103], ["W", 0.6721, 0.6573, 0.0518], ["S", 0.3392, 0.3246, 0.9924], ["S", 0.3392, 0.3251, 0.1104], ["W", 0.8395, 0.9909, 0.0519], ["S", 0.5067, 0.6592, 0.9928], ["S", 0.5055, 0.6579, 0.1107], ["W", 0.6712, 0.1573, 0.0512], ["S", 0.34, 0.825, 0.9929], ["S", 0.3381, 0.8251, 0.1101], ["W", 0.839, 0.4914, 0.051], ["S", 0.5057, 0.158, 0.9921], ["S", 0.506, 0.1584, 0.1105], ["W", 0.0061, 0.8242, 0.0514], ["S", 0.6723, 0.4916, 0.9925], ["S", 0.6732, 0.4913, 0.1104], ["W", 0.0061, 0.3246, 0.051], ["S", 0.673, 0.9906, 0.9935], ["S", 0.6727, 0.9918, 0.1107], ["O", 0.2315, 0.8648, 0.3946], ["Ta", 0.0225, 0.5152, 0.2724], ["O", 0.0046, 0.6836, 0.7017], ["O", 0.2665, 0.9898, 0.2907], ["O", 0.9762, 0.6738, 0.2387], ["Ta", 0.9024, 0.142, 0.4461], ["Ta", 0.0452, 0.117, 0.6455], ["O", 0.4501, 0.2571, 0.2585], ["O", 0.0235, 0.3544, 0.292], ["O", 0.6302, 0.5725, 0.4499], ["Ta", 0.9134, 0.4064, 0.4915], ["O", 0.3921, 0.6201, 0.3507], ["O", 0.2973, 0.7992, 0.8769], ["O", 0.024, 0.2673, 0.3882], ["O", 0.8173, 0.5166, 0.5075], ["O", 0.8027, 0.0028, 0.3961], ["O", 0.3807, 0.9255, 0.7775], ["O", 0.6186, 0.3134, 0.8486], ["O", 0.8821, 0.5119, 0.3153], ["Ta", 0.0295, 0.5401, 0.7498], ["O", 0.7941, 0.7906, 0.5318], ["O", 0.7654, 0.7685, 0.7036], ["Ta", 0.1568, 0.7829, 0.4576], ["O", 0.9626, 0.7563, 0.4474], ["O", 0.0121, 0.2675, 0.6206], ["O", 0.0377, 0.9611, 0.6816], ["O", 0.4855, 0.7237, 0.7372], ["O", 0.5034, 0.4442, 0.3524], ["Ta", 0.7424, 0.9872, 0.8381], ["O", 0.8087, 0.2611, 0.4465], ["Ta", 0.4083, 0.706, 0.2841], ["O", 0.941, 0.1319, 0.8192], ["O", 0.341, 0.057, 0.8506], ["O", 0.1269, 0.0894, 0.5868], ["Ta", 0.4871, 0.5797, 0.4044], ["O", 0.863, 0.4694, 0.7869], ["O", 0.2488, 0.2504, 0.7662], ["Ta", 0.2502, 0.0419, 0.5551], ["O", 0.2099, 0.6481, 0.2878], ["O", 0.7046, 0.8438, 0.7956], ["O", 0.5771, 0.5407, 0.8098], ["O", 0.0634, 0.5824, 0.4641], ["Ta", 0.5357, 0.083, 0.6372], ["O", 0.7745, 0.7841, 0.282], ["O", 0.5752, 0.874, 0.3102], ["O", 0.9793, 0.1566, 0.7132], ["O", 0.107, 0.4244, 0.7745], ["O", 0.0626, 0.1246, 0.4623], ["Ta", 0.9083, 0.3581, 0.6267], ["Ta", 0.7276, 0.9256, 0.5629], ["Ta", 0.4072, 0.8392, 0.7216], ["O", 0.3098, 0.788, 0.4931], ["Ta", 0.1965, 0.8576, 0.835], ["O", 0.4512, 0.5754, 0.2555], ["Ta", 0.0746, 0.241, 0.7702], ["O", 0.2242, 0.6711, 0.6995], ["O", 0.1874, 0.9436, 0.4942], ["O", 0.8134, 0.6005, 0.8826], ["O", 0.3473, 0.9004, 0.6585], ["O", 0.5781, 0.8949, 0.8828], ["O", 0.0905, 0.9045, 0.7796], ["O", 0.426, 0.0787, 0.5765], ["O", 0.0072, 0.5561, 0.6122], ["O", 0.9766, 0.4523, 0.2045], ["O", 0.4561, 0.1986, 0.6656], ["O", 0.9825, 0.7968, 0.3339], ["O", 0.8341, 0.9705, 0.898], ["O", 0.5726, 0.0013, 0.6975], ["O", 0.1421, 0.1033, 0.3579], ["O", 0.8595, 0.3289, 0.5543], ["O", 0.4788, 0.2236, 0.7603], ["O", 0.3263, 0.3958, 0.4293], ["O", 0.5483, 0.75, 0.5546], ["O", 0.0431, 0.3284, 0.4878], ["O", 0.6186, 0.9986, 0.5925], ["O", 0.9085, 0.06, 0.3033], ["Ta", 0.9572, 0.8106, 0.7287], ["Ta", 0.3922, 0.2899, 0.7098], ["O", 0.5148, 0.4839, 0.7118], ["Ta", 0.0663, 0.2192, 0.3279], ["O", 0.0567, 0.8227, 0.8815], ["O", 0.2905, 0.4744, 0.5271], ["O", 0.2829, 0.6842, 0.5868], ["Ta", 0.1632, 0.9476, 0.3453], ["O", 0.7131, 0.2514, 0.6399], ["O", 0.9502, 0.4083, 0.6955], ["O", 0.1312, 0.6882, 0.7964], ["Ta", 0.7422, 0.8902, 0.3334], ["Ta", 0.3745, 0.6707, 0.5241], ["O", 0.8149, 0.6752, 0.7776], ["O", 0.4477, 0.6718, 0.456], ["O", 0.2381, 0.2539, 0.6677], ["Ta", 0.7326, 0.5113, 0.8264], ["Ta", 0.7968, 0.6657, 0.4852], ["Ta", 0.1757, 0.7245, 0.6301], ["Ta", 0.6241, 0.6659, 0.7515], ["Ta", 0.4432, 0.411, 0.2876], ["O", 0.6648, 0.7316, 0.3747], ["Ta", 0.5099, 0.1421, 0.8151], ["Ta", 0.8532, 0.6615, 0.2856], ["O", 0.1538, 0.8564, 0.5917], ["O", 0.4233, 0.8014, 0.2238], ["O", 0.796, 0.0394, 0.5054], ["Ta", 0.2186, 0.3057, 0.4851], ["O", 0.6623, 0.5045, 0.2605], ["O", 0.656, 0.0916, 0.8141], ["O", 0.3089, 0.2211, 0.5172], ["O", 0.8571, 0.9837, 0.6143], ["O", 0.2473, 0.3181, 0.2935], ["H", 0.3833, 0.1565, 0.265], ["H", 0.9728, 0.3662, 0.1941], ["H", 0.6632, 0.4209, 0.2492], ["H", 0.4048, 0.8377, 0.1935], ["H", 0.9584, 0.7404, 0.8851], ["H", 0.9328, 0.0003, 0.8973], ["H", 0.3971, 0.8278, 0.878], ["H", 0.5889, 0.8532, 0.9133]]}, "structure_after_r2scan": {"lattice_angstrom": [[10.97, 0.0, 0.0], [-5.485, 9.5, 0.0], [0.0, 0.0, 26.509]], "sites_fractional": [["W", 0.2027, 0.6148, 0.0527], ["S", 0.869, 0.2805, 0.9937], ["S", 0.8698, 0.2804, 0.1112], ["W", 0.3696, 0.9479, 0.0531], ["S", 0.0364, 0.6152, 0.9931], ["S", 0.0368, 0.616, 0.1116], ["W", 0.2034, 0.1147, 0.0532], ["S", 0.8692, 0.7816, 0.9938], ["S", 0.8702, 0.7814, 0.1123], ["W", 0.3697, 0.448, 0.0531], ["S", 0.0366, 0.1138, 0.9938], ["S", 0.0366, 0.1149, 0.1123], ["W", 0.536, 0.781, 0.0537], ["S", 0.2034, 0.448, 0.9936], ["S", 0.2025, 0.4481, 0.1121], ["W", 0.5366, 0.2815, 0.0532], ["S", 0.2038, 0.9486, 0.9937], ["S", 0.2029, 0.9476, 0.1124], ["W", 0.7032, 0.6147, 0.0531], ["S", 0.3699, 0.2814, 0.9939], ["S", 0.3699, 0.2815, 0.1124], ["W", 0.8695, 0.9479, 0.0532], ["S", 0.5365, 0.615, 0.9941], ["S", 0.5364, 0.6141, 0.1126], ["W", 0.7017, 0.1135, 0.0531], ["S", 0.3704, 0.7815, 0.994], ["S", 0.3684, 0.7806, 0.1123], ["W", 0.87, 0.4487, 0.0527], ["S", 0.536, 0.1146, 0.9937], ["S", 0.5357, 0.1144, 0.1124], ["W", 0.0366, 0.7818, 0.0526], ["S", 0.7028, 0.448, 0.9938], ["S", 0.7038, 0.4481, 0.1124], ["W", 0.0369, 0.281, 0.0527], ["S", 0.702, 0.9472, 0.9947], ["S", 0.7029, 0.9478, 0.1128], ["O", 0.2098, 0.8753, 0.3949], ["Ta", 0.9914, 0.5165, 0.2737], ["O", 0.0199, 0.7122, 0.697], ["O", 0.2475, 0.9831, 0.2886], ["O", 0.9545, 0.6839, 0.2384], ["Ta", 0.8956, 0.1531, 0.4459], ["Ta", 0.042, 0.14, 0.6455], ["O", 0.4129, 0.2722, 0.256], ["O", 0.9825, 0.3538, 0.2958], ["O", 0.6164, 0.5816, 0.4471], ["Ta", 0.8999, 0.4133, 0.4918], ["O", 0.3751, 0.6494, 0.3544], ["O", 0.3016, 0.8272, 0.8759], ["O", 0.0194, 0.2824, 0.3891], ["O", 0.7967, 0.5172, 0.5065], ["O", 0.8, 0.0176, 0.3955], ["O", 0.3857, 0.9428, 0.7756], ["O", 0.6239, 0.3285, 0.8458], ["O", 0.8576, 0.528, 0.3171], ["Ta", 0.0429, 0.5563, 0.7509], ["O", 0.7752, 0.7923, 0.5332], ["O", 0.7659, 0.7745, 0.698], ["Ta", 0.1411, 0.7927, 0.4584], ["O", 0.9439, 0.7611, 0.4488], ["O", 0.0051, 0.2873, 0.6212], ["O", 0.0326, 0.9843, 0.6822], ["O", 0.4897, 0.7386, 0.7356], ["O", 0.4827, 0.4673, 0.3483], ["Ta", 0.7449, 0.9918, 0.8365], ["O", 0.798, 0.2677, 0.4466], ["Ta", 0.3863, 0.7259, 0.2873], ["O", 0.9457, 0.1417, 0.8193], ["O", 0.3433, 0.0815, 0.8447], ["O", 0.1262, 0.1104, 0.5878], ["Ta", 0.4727, 0.5995, 0.405], ["O", 0.8741, 0.4879, 0.7865], ["O", 0.2503, 0.2562, 0.7651], ["Ta", 0.2437, 0.0553, 0.5557], ["O", 0.1809, 0.6415, 0.2885], ["O", 0.7194, 0.863, 0.7889], ["O", 0.5837, 0.5581, 0.8069], ["O", 0.0481, 0.5919, 0.4655], ["Ta", 0.5304, 0.0945, 0.6359], ["O", 0.7506, 0.7938, 0.2796], ["O", 0.5645, 0.8913, 0.3112], ["O", 0.9805, 0.1801, 0.7138], ["O", 0.1125, 0.4389, 0.7764], ["O", 0.0577, 0.1387, 0.4622], ["Ta", 0.8986, 0.3762, 0.627], ["Ta", 0.7217, 0.936, 0.5628], ["Ta", 0.4093, 0.8525, 0.7205], ["O", 0.2955, 0.7979, 0.4931], ["Ta", 0.1994, 0.8818, 0.8336], ["O", 0.433, 0.6059, 0.2538], ["Ta", 0.0782, 0.253, 0.7715], ["O", 0.2261, 0.6819, 0.7001], ["O", 0.1679, 0.949, 0.4968], ["O", 0.8188, 0.6168, 0.8796], ["O", 0.345, 0.9096, 0.6575], ["O", 0.5737, 0.8816, 0.8767], ["O", 0.0916, 0.9218, 0.7774], ["O", 0.4191, 0.0857, 0.5743], ["O", 0.9928, 0.5716, 0.6099], ["O", 0.9289, 0.446, 0.2084], ["O", 0.4395, 0.2016, 0.6628], ["O", 0.9615, 0.815, 0.3315], ["O", 0.8339, 0.9603, 0.8937], ["O", 0.5729, 0.0152, 0.695], ["O", 0.135, 0.1198, 0.3522], ["O", 0.8485, 0.3366, 0.5548], ["O", 0.4934, 0.2432, 0.7558], ["O", 0.3159, 0.4124, 0.4301], ["O", 0.5338, 0.7651, 0.5579], ["O", 0.0339, 0.3398, 0.4888], ["O", 0.6187, 0.0187, 0.5913], ["O", 0.8949, 0.0714, 0.3016], ["Ta", 0.9596, 0.8272, 0.7261], ["Ta", 0.39, 0.3026, 0.7082], ["O", 0.5149, 0.4962, 0.7087], ["Ta", 0.0503, 0.2329, 0.3272], ["O", 0.0568, 0.8466, 0.8789], ["O", 0.2829, 0.487, 0.5288], ["O", 0.2633, 0.6924, 0.5876], ["Ta", 0.1463, 0.9566, 0.3431], ["O", 0.7036, 0.2698, 0.6409], ["O", 0.9529, 0.4337, 0.6948], ["O", 0.1387, 0.7121, 0.7944], ["Ta", 0.7303, 0.9037, 0.332], ["Ta", 0.3602, 0.6834, 0.5275], ["O", 0.8178, 0.6851, 0.7725], ["O", 0.4388, 0.6867, 0.4587], ["O", 0.2355, 0.2755, 0.6673], ["Ta", 0.7381, 0.5253, 0.8241], ["Ta", 0.7773, 0.668, 0.4857], ["Ta", 0.1605, 0.7383, 0.6334], ["Ta", 0.6283, 0.6791, 0.7477], ["Ta", 0.422, 0.4351, 0.2839], ["O", 0.6497, 0.7483, 0.3755], ["Ta", 0.516, 0.1575, 0.8115], ["Ta", 0.8305, 0.6718, 0.2844], ["O", 0.1466, 0.875, 0.5957], ["O", 0.3834, 0.8471, 0.2371], ["O", 0.7889, 0.0453, 0.5046], ["Ta", 0.2119, 0.3199, 0.4861], ["O", 0.6377, 0.5201, 0.2565], ["O", 0.6575, 0.1001, 0.8161], ["O", 0.303, 0.2326, 0.5163], ["O", 0.8555, 0.0025, 0.6128], ["O", 0.2266, 0.3515, 0.2927], ["H", 0.3533, 0.1713, 0.2623], ["H", 0.9191, 0.3606, 0.1939], ["H", 0.6362, 0.44, 0.2404], ["H", 0.3366, 0.9016, 0.2347], ["H", 0.9615, 0.7598, 0.883], ["H", 0.9281, 0.9751, 0.8906], ["H", 0.3954, 0.8373, 0.8762], ["H", 0.5801, 0.8241, 0.903]]}, "definitions": "The barrier for holes is the channel's valence edge less the insulator's, and that for electrons is the insulator's conduction edge less the channel's. By our own rule, the glass's valence edge passes over one filled level for every 20 anions, which in oxides usually puts it 0.2 to 0.7 eV under the highest, and with nitrogen can put it further. Its conduction edge passes over up to as many empty levels that are spread over fewer than ten atoms.", "run_times": ["r²SCAN and HSE06 on the channel in our DFT code, 2 runs (3 to 12 atoms): 22 to 28 s each on 16 vCPUs (AMD EPYC, Intel Xeon).", "melt, quench and vibrations of the glass with PET-MAD, 6 runs (98 atoms): 900 to 1,981 s each on 4 vCPUs (AMD EPYC, Intel Xeon).", "r²SCAN relaxation of the glass in our DFT code, 6 runs (98 atoms): 135 to 507 s each on 16 vCPUs (AMD EPYC, Intel Xeon).", "levels of the glass in our DFT code, once with HSE06 and twice with dielectric-dependent PBE0, 6 runs (98 atoms): 205 to 414 s each on 16 vCPUs (AMD EPYC).", "melt and quench of the film with PET-MAD, 16 runs (117 atoms): 723 to 2,313 s each on 4 vCPUs (AMD EPYC, Intel Xeon).", "relaxation of the sheet on the film with PET-MAD and D3, 16 runs (153 atoms): 281 to 653 s each on 4 vCPUs (AMD EPYC, Intel Xeon).", "r²SCAN+rVV10 relaxation of the stack in our DFT code, 16 runs (153 atoms): 56 to 257 s each on 16 vCPUs (AMD EPYC, Intel Xeon)."]}